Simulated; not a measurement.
{"formula": "Mg2Ni7P4", "space_group": "Pmn2_1", "property": "electric field gradients and quadrupole couplings", "method": {"name": "r²SCAN", "program": "our DFT code", "known_error": "In our tests on 74 crystals, 83 quadrupole couplings of various elements lay typically 10% from the measured ones, and within 25% four times in five, though small ones can be far off."}, "notes": ["The gradients are for atoms at rest. Vzz is the tensor's principal value of largest size. A coupling is the size of eQVzz/h, for the isotope's tabulated quadrupole moment Q (Stone, IAEA, INDC(NDS)-0833, 2021). A site's number counts its element's sites in the structure's order."], "caution": "Some of these results are doubtful; see the notes after them.", "structure": {"cell": {"a": 3.536, "b": 8.981, "c": 10.135}, "sites": [["Mg", "2a", 0, 0.049, 0], ["Mg", "2a", 0, 0.4361, 0.2113], ["Ni", "2a", 0, 0.0792, 0.6825], ["Ni", "2a", 0, 0.193, 0.424], ["Ni", "2a", 0, 0.4023, 0.9179], ["Ni", "2a", 0, 0.4453, 0.5291], ["Ni", "2a", 0, 0.7517, 0.0939], ["Ni", "2a", 0, 0.7845, 0.337], ["Ni", "2a", 0, 0.8069, 0.7325], ["P", "2a", 0, 0.0239, 0.2779], ["P", "2a", 0, 0.3209, 0.7156], ["P", "2a", 0, 0.6501, 0.9003], ["P", "2a", 0, 0.6935, 0.5392]], "relaxed_in": "r²SCAN", "starting_structure": "a guess, made by putting other elements into another crystal's structure, and relaxing or resizing it with learned potentials"}, "values": {"sites": {"Mg1": {"Vzz_1e21_V_per_m2": 1.09, "asymmetry": 0.73, "Vzz_axis": "at 73° to its shortest bond (to Ni)", "isotope": "25Mg", "quadrupole_coupling_size_MHz": 5.23, "highest_NQR_line_MHz": 1.45}, "Mg2": {"Vzz_1e21_V_per_m2": 0.65, "asymmetry": 0.37, "Vzz_axis": "at 75° to its shortest bond (to P)", "isotope": "25Mg", "quadrupole_coupling_size_MHz": 3.11, "highest_NQR_line_MHz": 0.908}, "Ni1": {"Vzz_1e21_V_per_m2": -3.98, "asymmetry": 0.34, "isotope": "61Ni", "quadrupole_coupling_size_MHz": 15.6, "highest_NQR_line_MHz": 7.93}, "Ni2": {"Vzz_1e21_V_per_m2": -1.45, "asymmetry": 0.58, "isotope": "61Ni", "quadrupole_coupling_size_MHz": 5.7, "highest_NQR_line_MHz": 3.0}, "Ni3": {"Vzz_1e21_V_per_m2": -2.05, "asymmetry": 0.3, "isotope": "61Ni", "quadrupole_coupling_size_MHz": 8.03, "highest_NQR_line_MHz": 4.07}, "Ni4": {"Vzz_1e21_V_per_m2": -1.3, "asymmetry": 0.82, "isotope": "61Ni", "quadrupole_coupling_size_MHz": 5.1, "highest_NQR_line_MHz": 2.82}, "Ni5": {"Vzz_1e21_V_per_m2": 1.97, "asymmetry": 0.75, "isotope": "61Ni", "quadrupole_coupling_size_MHz": 7.72, "highest_NQR_line_MHz": 4.21}, "Ni6": {"Vzz_1e21_V_per_m2": 0.55, "asymmetry": 0.59, "isotope": "61Ni", "quadrupole_coupling_size_MHz": 2.17, "highest_NQR_line_MHz": 1.15}, "Ni7": {"Vzz_1e21_V_per_m2": 3.75, "asymmetry": 0.67, "isotope": "61Ni", "quadrupole_coupling_size_MHz": 14.7, "highest_NQR_line_MHz": 7.89}, "P1": {"Vzz_1e21_V_per_m2": 2.56, "asymmetry": 0.94}, "P2": {"Vzz_1e21_V_per_m2": 1.65, "asymmetry": 0.34}, "P3": {"Vzz_1e21_V_per_m2": 1.26, "asymmetry": 0.82}, "P4": {"Vzz_1e21_V_per_m2": -3.33, "asymmetry": 0.49}}}, "ground_state": {"method": "r²SCAN", "program": "our DFT code", "energy_above_hull_meV_per_atom": 0, "magnetic_order": "none"}, "notes_on_the_results": {"notes": ["The gradient at Ni1, Ni2, Ni3, Ni4, Ni5, Ni6 and Ni7 is less sure than the known error says. In our repeats of gradients over 0.3 × 10²¹ V/m² that passed our other checks, our DFT code's and VASP's sizes differed by over a quarter at 17 of 48 sites of Ni and 12 of 44 of Ir, against 4% of all others.", "At Ni1, Ni2, Ni3, Ni4, Ni5, Ni6, Ni7, P1, P2, P3 and P4, a coarser mesh of k-points may change the gradient by up to a quarter, or by 0.04 × 10²¹ V/m² where it is small.", "Where the asymmetry is near 1, Vzz's sign and axis say little."]}, "run_times": {"this_property": ["Our DFT code, r²SCAN single point with electric field gradients, 2 runs (26 atoms): 45 s (162 k-points) and 68 s (320 k-points) on 16 vCPUs (AMD EPYC)."]}}